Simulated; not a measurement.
{"formula": "TiCo2Cu", "space_group": "P4/mmm", "property": "relaxed structure and formation energy", "method": {"name": "r²SCAN", "program": "dft", "known_error": "On magnetic metals in our tests, it missed measured formation enthalpies by 0.08 eV per atom and volumes by 2% on average. Its competing phases and elements may have used any of our builds. Put on one zero, their energies agreed within 0.13 meV per atom in nine of ten, but about one magnetic run in fifty ended in another state."}, "notes": ["A learned potential took the relaxation's first steps, and DFT finished it. No distortion of lower symmetry was looked for, except any that an order of spins or orbitals brings, so the crystal may be unstable against one.", "The hull is built from a list of measured and predicted phases of these elements, in the same method. Most of those were relaxed by a learned potential and then loosely by DFT, which in a few left the potential's cell as it was.", "In our tests the cohesive energies of 22 transition metals missed by 0.4 eV per atom on average, and a compound carries its elements' errors in proportion.", "The states at the Fermi level are averaged over about 0.1 eV.", "The formation energy is relative to ω-Ti (lower in r²SCAN than its usual form), ferromagnetic fcc Co (lower in r²SCAN than its usual form) and fcc Cu.", "r²SCAN puts the magnetic metals Cr, Fe and Co too low in energy beside many of their compounds, so one that has been made can seem unstable, most of all where that element is among its competing phases. In our tests, the formation energies of CoSb, Co₂P, Zr₂Co, HfCo₂, FeGe, FeSi and Cr₃Si lay about 0.1 to 0.2 eV per atom above measured ones, but those of Pt's alloys with Cr or Fe (CrPt₃, FePt, FePt₃ and Fe₃Pt) lay about as far below.", "r²SCAN can give a metal moments that are too large, or that the real one lacks, and can choose the wrong order."], "caution": "Some of these results are doubtful; see the notes after them.", "values": {"formation_energy_eV_per_atom": -0.119, "energy_above_hull_meV_per_atom": 85, "cohesive_energy_eV_per_atom": 4.63, "band_gap_eV": 0.0, "states_at_fermi_level_per_eV_per_atom": 0.34, "unenhanced_sommerfeld_coefficient_mJ_per_K2_per_mol_of_atoms": 0.8, "density_g_per_cm3": 8.17, "volume_Å3_per_atom": 11.64, "magnetic_order": "ferrimagnetic", "kind_of_order_is_decided_in_this_method": true, "net_moment_μB_per_formula_unit": 0.89, "dimensions_of_bonding": 3, "is_polar": false, "nearest_neighbours_Å": {"Co–Cu": 2.51, "Ti–Co": 2.51}, "neighbours": {"Ti": "8 Co at 2.51 Å and 4 Cu at 2.62 Å [cuboctahedron]", "Co": "4 Ti at 2.51 Å, 4 Cu at 2.51 Å and 4 Co at 2.62 Å [cuboctahedron]", "Cu": "8 Co at 2.51 Å and 4 Ti at 2.62 Å [cuboctahedron]"}, "shortest_distances_of_other_pairs_Å": {"Ti–Ti": 3.39, "Cu–Cu": 3.39}, "lowest_mixture_of_other_formulas": [{"formula": "TiCo", "space_group": "Pm-3m", "share_of_atoms": 0.5, "formation_energy_eV_per_atom": -0.408, "structure_is_from": "the Materials Project"}, {"formula": "Co", "share_of_atoms": 0.25}, {"formula": "Cu", "share_of_atoms": 0.25}], "energy_above_that_mixture_meV_per_atom": 85}, "structure": {"cell": {"a": 3.708, "c": 3.388}, "sites": [["Ti", "1a", 0, 0, 0], ["Co", "2e", 0, 0.5, 0.5], ["Cu", "1c", 0.5, 0.5, 0]], "relaxed_in": "r²SCAN", "before_relaxation": {"source": "a calculated one from the Alexandria database", "space_group": "P4/mmm", "cell": {"a": 3.736, "c": 3.404}, "sites": [["Ti", "1a", 0, 0, 0], ["Co", "2e", 0, 0.5, 0.5], ["Cu", "1c", 0.5, 0.5, 0]]}}, "notes_on_the_results": {"notes": ["Learned potentials relaxed some other structures of this formula and put them higher, and DFT didn't calculate them, so one may still be lower. The nearest is in space group Pmmn, and is estimated to lie about 50 meV per atom higher.", "The relaxed crystal is itself among the listed phases, one from Alexandria."]}, "run_times": {"relaxation_and_ground_state": ["The learned potential PET-OMat, first guess at the structure, which DFT may not use (4 atoms): 8 s on 4 vCPUs (AMD EPYC).", "r²SCAN single point, 2 runs (spin-polarised): 11 s (4 atoms, 180 k-points) and 58 s (8 atoms, 384 k-points, light settings) on 4 vCPUs (AMD EPYC).", "r²SCAN relaxation (4 atoms, 784 k-points, spin-polarised, 5 steps): 16 s on 4 vCPUs (AMD EPYC).", "r²SCAN relaxation, 2 runs (spin-polarised): 17 s (4 atoms, 4,394 k-points, 5 steps) and 26 s (8 atoms, 432 k-points, 9 steps) on 16 vCPUs (AMD EPYC).", "r²SCAN single point, 11 runs (light settings): from 7 s (4 atoms, 686 k-points) to 44 s (8 atoms, 384 k-points, spin-polarised) on 4 vCPUs (AMD EPYC), summing to 3.5 min.", "r²SCAN single point (8 atoms, 10×10×10 k-mesh, spin-polarised): 16 s on 16 vCPUs (AMD EPYC).", "r²SCAN single point with band energies (4 atoms, 4,394 k-points, bands at 398 k-points, spin-polarised): 10 s on 16 vCPUs (AMD EPYC).", "Together these used 38 vCPU-minutes."]}}